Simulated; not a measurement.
{"property": "XPS core-level shifts at a defect", "host": "zircon, ZrSiO₄", "formula": "ZrSiO4", "space_group": "I4_1/amd", "defect": "P on a site of Si next to a vacancy of Zr", "symbol": "P_Si–v_Zr(-3)", "charge": -3, "series": ["Core-level shifts of P in zircon, ZrSiO₄", "Core-level shifts of the host's atoms around a guest on a site of Si next to a vacancy of Zr in zircon, ZrSiO₄"], "method": "Every value is calculated by DFT, and not measured, in the plane-wave PAW program VASP 6.6.1. The cell has 180 sites, on a lattice from r²SCAN in our DFT code, with one mean-value k-point, a cutoff of 410 eV and the PAW files O, P_GW, Si_GW and Zr_sv. The start is the lowest state of this charge in an earlier search of many sites, shapes and spins, in r²SCAN and HSE06. Its relaxation is in the meta-GGA r²SCAN, as a closed shell. That state's bonds, charges and core levels are used to choose at most three atoms, within 5.5 Å of the defect. On that structure, r²SCAN, the screened hybrid HSE06 and the GGA PBEsol give each one's binding energy as the difference of two total energies (ΔSCF), without and with a whole core hole. Its electron leaves the cell, the valence electrons relax, and the atoms and the other core electrons are held. The hole has no spin, and there is no spin–orbit coupling. Such an energy holds a constant of the PAW file, so only its shift is given, from a reference in the same supercell. Our own code aligns each cell with the perfect one by its far atoms' core levels, and takes out the potential of a charged defect's images, as Kumagai and Oba's point charges (Phys. Rev. B 89, 195205) in the crystal's calculated static permittivity. Bader charges are from critic2, with the smooth valence density summed in the whole density's basins, so they can differ from all-electron ones. The warm-ups start from neutral atoms' density, which in a charged cell draws a harmless warning from VASP's mixer (BRMIX).", "definitions": "A positive shift is to a higher binding energy. It's that between two peaks of one sample, with one Fermi level, in the limit of few defects. A defect that moves the Fermi level also moves all the peaks together, which isn't counted. A charged defect's own potential is counted, with no screening by free carriers or by a nearby defect of the other sign. The initial-state part is from the Kohn–Sham core level in the ground state, and the screening part is the rest, which is negative where the electrons screen the hole better than at the reference. The final state is the one that an SCF with a closed shell reached, and there are no satellites, widths or intensities. Few atoms lie beside a dilute defect, so a shift doesn't show that its peak could be seen. A small v is a vacancy.", "lab_check": "This method missed its lab check, whose mark was a mean miss of 25%. On 36 shifts of a host's atom with one or two known bonds changed, r²SCAN's mean miss was 0.63 eV, or 56% of the measured shifts' mean size (59% in HSE06 and 52% in PBEsol). Of the 34 that were measured at 0.3 eV or more, it gave 33 the right sign and 1 almost no shift, but it gave the smaller shift of Si–H in silicon the wrong sign. All are lines of O, C, Si, Ge or As, so no metal's line was checked, and none was measured at a lone defect in a bulk crystal. They are of the same bond at a surface, at an interface or in a film, where its strain, screening and charge differ. Our shift was too large in 13 of the 14 where our defect was charged (mostly O–H), and too small in 15 of the 22 where it was neutral. On 6 shifts between two forms of a guest, mostly in heavily doped or implanted samples, r²SCAN's mean miss was 2.55 eV (89%), with every sign right. Most of that miss is from two shifts in SiO₂ between forms of opposite charge, which it made about 2.5 times too large.", "known_error": "In our tests in r²SCAN, a cell about twice as large moved 35 shifts at 16 charged defects by a mean 0.02 eV (1.5% of their mean size) and at most 0.08, and 12 shifts at 6 neutral ones by a mean 0.04 eV (6%) and at most 0.15, at a deep defect in silicon. A cutoff of 600 eV with harder PAW files for the light elements moved 20 shifts by a mean 0.01 eV (0.7%). Like atoms' core levels in the perfect cells differ by up to 0.04 eV, and mostly by under 0.01, so a shift of under 0.1 eV means little. Searching 61 defects again, with three times the random moves, found a lower state at 7 of their 183 stable charges (4%).", "notes": ["In our tests on a few gas molecules, the frozen core of this PAW file for P made P 2p shifts about 8% larger than all-electron ΔSCF's in PySCF."], "lines": [{"line": "P 2p", "atom": "P1", "which": "the defect's own P", "neighbours_in_r²SCAN": "4 O at 1.50 to 1.58 Å", "Bader_charge_in_r²SCAN_e": 3.76, "against": "the line of P_Si(+1) in the same crystal", "shift_eV": {"r²SCAN": -1.61, "HSE06": -1.65, "PBEsol": -1.56}, "agreement_between_methods": "The three methods agree on the sign. They span 0.09 eV, or 6% of their mean size.", "parts_in_r²SCAN_eV": {"initial_state": -1.61, "screening": 0.0}, "alignment_and_images_included_in_r²SCAN_eV": -1.17, "reference_sites_in_r²SCAN": [{"neighbours": "4 O at 1.54 Å", "Bader_charge_e": 3.75}]}, {"line": "O 1s", "atom": "O3", "which": "the O whose bonds the defect changes most, or one of several such, which is on or near a site of its own, 1.5 Å from the nearest part of the defect", "neighbours_in_r²SCAN": "1 P at 1.50 Å and 1 Zr at 2.10 Å", "Bader_charge_in_r²SCAN_e": -1.47, "against": "the line of O in the perfect crystal", "shift_eV": {"r²SCAN": -0.51, "HSE06": -0.56, "PBEsol": -0.53}, "agreement_between_methods": "The three methods agree on the sign. They span 0.05 eV, or 9% of their mean size.", "parts_in_r²SCAN_eV": {"initial_state": -0.84, "screening": 0.33}, "alignment_and_images_included_in_r²SCAN_eV": -0.91, "reference_sites_in_r²SCAN": [{"neighbours": "1 Si at 1.62 Å and 2 Zr at 2.13 to 2.28 Å", "Bader_charge_e": -1.48}]}, {"line": "O 1s", "atom": "O8", "which": "of the O at and around the defect, the one with the largest initial-state shift, which is on or near a site of its own, 2.2 Å from the nearest part of the defect", "neighbours_in_r²SCAN": "1 Si at 1.59 Å and 1 Zr at 2.06 Å", "Bader_charge_in_r²SCAN_e": -1.44, "against": "the line of O in the perfect crystal", "shift_eV": {"r²SCAN": -2.01, "HSE06": -2.06, "PBEsol": -1.95}, "agreement_between_methods": "The three methods agree on the sign. They span 0.11 eV, or 5% of their mean size.", "parts_in_r²SCAN_eV": {"initial_state": -2.05, "screening": 0.04}, "alignment_and_images_included_in_r²SCAN_eV": -0.9, "reference_sites_in_r²SCAN": [{"neighbours": "1 Si at 1.62 Å and 2 Zr at 2.13 to 2.28 Å", "Bader_charge_e": -1.48}]}], "structure_in_r²SCAN": {"shape": "One P lies on a 4-fold site of Si, with 4 O at 1.50 to 1.58 Å. An 8-fold site of Zr is empty, 3.01 Å from the P.", "largest_force_eV_per_Å": 0.03, "triplet_above_the_closed_shell_at_this_structure_and_k_point_eV": 5.07, "nearest_and_most_shifted_atoms": {"columns": "atom, x, y and z (Å from the defect's middle), Bader charge (e), and initial-state shift (eV; O 1s, P 2p, Si 2p and Zr 3d) from its own site in the perfect crystal, or for one of the defect's own atoms from its reference", "rows": ["P1 0.000 0.000 -1.505 +3.76 -1.61", "O2 1.260 0.003 -0.692 -1.47 -0.84", "O3 -1.260 -0.003 -0.692 -1.47 -0.84", "O4 0.000 -1.181 -2.550 -1.48 -0.07", "O5 0.000 1.181 -2.550 -1.48 -0.07", "O6 -2.195 0.006 1.849 -1.43 -1.90", "O7 2.195 -0.005 1.849 -1.43 -1.90", "O8 0.002 2.202 1.115 -1.44 -2.05", "O9 -0.002 -2.202 1.115 -1.44 -2.04", "O10 -0.003 1.343 3.656 -1.45 -1.78", "O11 0.004 -1.344 3.657 -1.45 -1.78", "Si12 0.000 0.000 4.490 +3.19 -1.29", "Zr13 0.000 0.000 -4.503 +2.73 -0.46", "O14 2.083 0.006 -4.051 -1.49 -0.54", "O15 -2.083 -0.006 -4.051 -1.49 -0.54", "Zr16 -0.003 3.177 2.931 +2.73 -1.26", "Zr17 0.003 -3.178 2.931 +2.73 -1.26"]}, "references": {"P_Si(+1)": "One P lies on a 4-fold site of Si, with 4 O at 1.54 Å."}, "primitive_cell_Å": ["3.3114 3.3114 2.9940", "-3.3114 -3.3114 2.9940", "3.3114 -3.3114 -2.9940"], "supercell_matrix": [[-3, -2, -2], [2, 0, -1], [0, -1, 2]], "nearest_image_Å": 13.8}, "run_times": ["r²SCAN relaxation in VASP, with core levels and a triplet's single point, 2 runs (179 to 180 atoms): 1,321 to 2,064 s each on 16 vCPUs (AMD EPYC, Intel Xeon).", "r²SCAN relaxation of the perfect cell in VASP, with core levels (180 atoms): 726 s on 16 vCPUs (AMD EPYC).", "r²SCAN single point in VASP, and its Bader charges in critic2, 3 runs (179 to 180 atoms): 317 to 629 s each on 16 vCPUs (AMD EPYC, Intel Xeon).", "r²SCAN single points without a core hole and with each, in VASP, from a semilocal warm-up, 3 runs (179 to 180 atoms): 641 to 1,081 s each on 16 vCPUs (AMD EPYC).", "HSE06 single point without a core hole, in VASP, from a semilocal warm-up, 3 runs (179 to 180 atoms): 1,585 to 2,175 s each on 16 vCPUs (AMD EPYC, Intel Xeon).", "HSE06 single point with a core hole, in VASP, from a semilocal warm-up, 5 runs (179 to 180 atoms): 1,510 to 1,751 s each on 16 vCPUs (AMD EPYC).", "PBEsol single points without a core hole and with each, in VASP, from a semilocal warm-up, 3 runs (179 to 180 atoms): 291 to 819 s each on 16 vCPUs (AMD EPYC, Intel Xeon).", "PBEsol single point without a core hole, in VASP, from a semilocal warm-up (180 atoms): 254 s on 16 vCPUs (AMD EPYC)."]}